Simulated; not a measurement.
{"formula": "YNiAl2", "space_group": "Cmmm", "property": "plasma frequency and Fermi velocity", "method": {"name": "r²SCAN", "program": "The DFT code and BoltzTraP2 26.3.1", "known_error": "In our tests on 28 metals, its plasma frequencies missed the measured ones by 13% in the median and were mostly too high, most of all in the magnets Fe and FeSn, at 1.7 and 2.6 times the measured."}, "notes": ["BoltzTraP2 interpolated the bands from 643 irreducible k-points. The sums over the Fermi surface are at 300 K, without spin–orbit coupling. The plasma frequency is Drude's, unscreened. All electrons are taken to have one mean free path λ, which isn't calculated. Correlations that make electrons heavier are left out."], "values": {"plasma_frequency_eV": 5.02, "rms_fermi_velocity_1e5_m_per_s": 5.29, "resistivity_times_mean_free_path_1e-16_ohm_m2": 11.0, "lowest_plasma_frequency_eV": 2.74, "highest_plasma_frequency_eV": 6.47, "resistivity_times_mean_free_path_along_best_axis_1e-16_ohm_m2": 6.6, "resistivity_times_mean_free_path_along_worst_axis_1e-16_ohm_m2": 33.1}, "structure": {"cell": {"a": 4.176, "b": 17.599, "c": 4.002}, "sites": [["Y", "4i", 0, 0.3586, 0], ["Ni", "4j", 0, 0.0739, 0.5], ["Al", "2a", 0, 0, 0], ["Al", "2c", 0.5, 0, 0.5], ["Al", "4j", 0, 0.2078, 0.5]], "relaxed_in": "r²SCAN", "starting_structure": "a calculated one from the Open Quantum Materials Database"}, "ground_state": {"method": "r²SCAN", "program": "dft", "energy_above_hull_meV_per_atom": 77, "magnetic_order": "none"}, "notes_on_the_results": {"notes": ["The plasma frequency is 6.47 eV along c, 5.12 along a and 2.74 along b, with a root mean square of 5.02. On their own k-mesh, these sums have 0.63 states per eV and atom at the Fermi level.", "The resistivity times λ is 6.60 × 10⁻¹⁶ Ω m² along c, 11.0 along a and 33.1 along b, with a harmonic mean of 11.0.", "The remaining notes are on the crystal's structure and ground state.", "The crystal lies 77 meV per atom above another structure of this formula, one from the Materials Project in space group Cmcm."]}, "run_times": {"this_property": ["r²SCAN single point with band energies (8 atoms, 320 k-points, bands at 102 k-points): 21 s on 4 vCPUs (Intel Xeon).", "r²SCAN single point with band energies, 4 runs (8 atoms, 320 k-points): from 7 s (bands at 320 k-points) to 11 s (bands at 643 k-points) on 16 vCPUs, summing to 35 s.", "BoltzTraP2, band interpolation and Boltzmann transport, 3 runs (8 atoms, 8 bands): from 4 s (102 irreducible k-points) to 5 s (643 irreducible k-points) on 4 vCPUs (AMD EPYC), summing to 13 s.", "Together these used 12 vCPU-minutes."]}}